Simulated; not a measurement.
{"formula": "AgHg2AlTe4", "space_group": "I-42m", "property": "point defect", "of": {"defect": "Ag vacancy"}, "method": {"name": "HSE06 supercell at one k-point, with the atoms held where r²SCAN+rVV10 left them after a search in PBEsol, and corrected for its size", "program": "VASP 6.6.1, with our DFT code for the band gap and the permittivities, and pydefect 0.10.1 for the correction", "known_error": "This sort of defect wasn't checked systematically, but donors' levels deeper than 0.1 eV were 0.3 eV from measured ones on average, and anion vacancies' 0.5 eV."}, "notes": ["Charges from +1 to −1 were calculated, in a supercell of 48 atoms whose images lie 11.9 Å apart. There, at one mean-value k-point, away from Γ, VASP relaxed six defect structures with PBEsol, and then, with r²SCAN+rVV10, the best at each charge that the defect held. A relaxation stops, often at its first step in the second functional, once it is predicted to gain under 4 meV more in the first or 8 meV in the second, and that gain is counted. One that runs out of steps may have up to 50 meV left. The size correction (after Kumagai and Oba) uses a static permittivity of 14.5 to 18.3 by axis.", "A shallow level's depth isn't the hybrid's own, since the model takes its mass and permittivity from the study in r²SCAN.", "The remaining notes are on the crystal's structure and ground state.", "The ground state's two gaps alone don't show whether spin–orbit coupling has inverted the bands.", "r²SCAN+rVV10 puts Cu's and Ag's filled d levels too high, so such a compound's gap is typically 0.6 to 1.1 eV too narrow, and can close.", "With spin–orbit coupling a gap in r²SCAN+rVV10 is usually too narrow, unless the bands are inverted, so it needn't be nearer the real one than the gap without."], "caution": "Some of these results are doubtful; see the notes after them.", "structure": {"cell": {"a": 6.433, "c": 12.531}, "sites": [["Ag", "2a", 0, 0, 0], ["Hg", "4d", 0, 0.5, 0.25], ["Al", "2b", 0, 0, 0.5], ["Te", "8i", 0.2401, 0.2401, 0.3834]], "relaxed_in": "r²SCAN+rVV10", "starting_structure": "a calculated one from the Alexandria database"}, "values": {"host_band_gap_eV": 0.97, "stable_charges": [0, -1], "transition_levels": [{"charges": "0/-1", "above_valence_band_eV": 0.02, "below_conduction_band_eV": 0.95, "kind": "shallow acceptor"}]}, "ground_state": {"method": "r²SCAN+rVV10", "program": "our DFT code", "energy_above_hull_meV_per_atom": 2, "magnetic_order": "none"}, "notes_on_the_results": {"notes": ["VASP then ran HSE06 on two of the defect's structures and on the perfect cell, with the atoms held. Those are the states that were stable in r²SCAN or might become so, and the hybrid hasn't tested any other charge. The valence-band top is the perfect cell's highest level, moved by r²SCAN's step from its k-point to the true top, and the gap of 1.0 eV is HSE06's by our DFT code. These values leave out spin–orbit coupling, which narrows the ground state's gap by 0.21 eV.", "As the Fermi level rises through the gap, the defect's charge goes from 0 to −1. (0/−1) is shallow: no deeper state of its hole was found, and a hydrogen-like model with a calculated band mass of 0.48 free-electron masses binds it by roughly 0.023 eV. No positive state was found to be stable in the gap.", "Counting from the valence-band top, the study from r²SCAN+rVV10's energies, in the same gap, has (0/−1) shallow, about 0.023 eV from the valence-band top by a hydrogen-like model.", "At a charge of −1, its 4 nearest Te (at first 2.78 Å away) move about 0.2 Å inwards.", "In HSE06 some of the charge is in a band at a charge of 0, so that state is left out.", "These further numbers aren't settled. A state at a charge of 0 isn't counted, since some of the charge is in a band. If it is counted, then by HSE06's own states, at 0 and −1, (0/−1) lies 0.02 eV above the valence-band top. The energy of so spread a hole depends on the cell. At its one k-point, the perfect crystal's highest filled level lies 0.15 eV below the valence-band top, and the hole gains up to 0.08 eV by exchange with itself."]}, "run_times": {"this_property": ["Our DFT code, r²SCAN single point, 2 runs (8 atoms): 5 s (32 k-points) and 15 s (147 k-points) on 4 vCPUs (AMD EPYC).", "Our DFT code, r²SCAN single point with band energies, 3 runs (8 atoms): from 11 s (75 k-points, bands at 4 k-points) to 24 s (5×5×5 k-mesh, bands at 61 k-points) on 4 vCPUs (AMD EPYC), summing to 50 s.", "Our DFT code, HSE06 single point with band energies (8 atoms, 75 k-points, bands at 2 k-points): 68 s on 16 vCPUs (AMD EPYC).", "Our DFT code, HSE06 single point (8 atoms, 75 k-points): 53 s on 16 vCPUs (AMD EPYC).", "Our DFT code, r²SCAN DFPT Γ-point phonons, permittivity and Born charges with their ground state (8 atoms, 147 k-points, further k-points of its own for the field's response): 84 s on 16 vCPUs (AMD EPYC).", "pydefect, finite-size charge corrections, 6 runs: 2 to 3 s each on 4 vCPUs (AMD EPYC), summing to 15 s.", "Its runs, timed or not, include those on the perfect crystal, and the semilocal search for the defect's structures."]}}